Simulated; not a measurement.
{"formula": "MgCr2SnSe6", "space_group": "R3", "property": "orbital make-up of the electronic states", "method": {"name": "r²SCAN, with Löwdin's projections of the states", "program": "our DFT code", "known_error": "In our tests on 61 crystals, our DFT code and VASP agreed within 0.05 eV on a centre and 1 point on a share nine times in ten, but another choice of orbitals often changes a share by 10 to 60% of itself, and typically moves a centre by 0.1 eV, or by 0.3 for an early metal's d and 0.7 for a metal's p."}, "notes": ["Our DFT code projects the states on free atoms' orbitals, made orthogonal by Löwdin's method, and our own script averages over energy, so counts and shares are approximate.", "A shell's centre is the mean energy of the middle 80% of its filled states, over all its element's atoms, and its marks are the means around their 10% and 90% points. Its count includes its share of the bonds, so a formally empty shell has one too.", "Energies are from the valence-band top, and states are counted down to −17 eV. A shell may have gaps between its marks, so its centre is a mean and needn't be a level. Weight in a distant band can pull a mark far out, and the centre too.", "The shares of the highest filled and the lowest empty state are means over any states that are degenerate with them. Those within 0.3 eV can differ, since a flatter band nearby can outweigh that state.", "The rest of the states lies in shells that aren't named, such as most elements' outer s, or in no orbital, as between the atoms. Most metals' empty p shells aren't projected on, so their neighbours' counts and shares take in part of that weight.", "These states are calculated without spin–orbit coupling, which would split Se 4p and Sn 5p.", "The remaining notes are on the crystal's structure and ground state.", "With spin–orbit coupling a gap in r²SCAN is usually too narrow, so it needn't be nearer the real one than the gap without.", "r²SCAN can choose the wrong magnetic order, or give one to a crystal that really has none."], "caution": "The crystal's structure or ground state is in some doubt; see the notes after the results.", "structure": {"cell": {"a": 6.59, "c": 17.684}, "sites": [["Mg", "3a", 0, 0, 0], ["Cr", "3a", 0, 0, 0.2018], ["Cr", "3a", 0, 0, 0.7013], ["Sn", "3a", 0, 0, 0.5048], ["Se", "9b", 0.0403, 0.3481, 0.2746], ["Se", "9b", 0.0426, 0.6879, 0.7731]], "relaxed_in": "r²SCAN", "starting_structure": "a calculated one from the Alexandria database"}, "values": {"filled_shells": {"Cr 3d": {"electrons_per_atom": 4.7, "centre_eV": -2.06, "lower_mark_eV": -4.3, "upper_mark_eV": -0.8}, "Sn 5s": {"electrons_per_atom": 1.3, "centre_eV": -7.63, "lower_mark_eV": -13.5, "upper_mark_eV": -3.7}, "Sn 5p": {"electrons_per_atom": 2.0, "centre_eV": null, "lower_mark_eV": null, "upper_mark_eV": -1.5}, "Se 4p": {"electrons_per_atom": 4.7, "centre_eV": -2.43, "lower_mark_eV": -4.8, "upper_mark_eV": -0.6}}, "shares_within_0.3_eV_of_the_valence_band_top_percent": {"Se 4p": 79, "Cr 3d": 17, "Sn 5p": 1, "the rest": 3}, "shares_within_0.3_eV_of_the_conduction_band_bottom_percent": {"Cr 3d": 57, "Se 4p": 31, "Sn 5p": 1, "Sn 5s": 1, "the rest": 9}, "shares_of_the_highest_filled_state_percent": {"Se 4p": 90, "Cr 3d": 4, "Sn 5p": 1, "Sn 5s": 1, "the rest": 4}, "shares_of_the_lowest_empty_state_percent": {"Cr 3d": 65, "Se 4p": 23, "Sn 5p": 2, "Sn 5s": 1, "the rest": 10}, "other_spins_edge_below_the_valence_band_top_eV": 0.11, "other_spins_edge_above_the_conduction_band_bottom_eV": 0.44, "top_and_bottom_have_opposite_spins": false}, "ground_state": {"method": "r²SCAN", "program": "our DFT code", "energy_above_hull_meV_per_atom": 82, "magnetic_order": "ferromagnetic"}, "notes_on_the_results": {"notes": ["Part of Sn 5p lies far down, among the s bands, which pull its lower mark down to −12.9 eV, and can pull its centre too, which comes out at −5.59 eV, so neither is given as a value.", "The remaining notes are on the crystal's structure and ground state.", "Without a U, the gap in r²SCAN of a compound with moments on an open d shell can be several times too narrow."]}, "run_times": {"this_property": ["Our DFT code, r²SCAN single point with density of states (10 atoms, 6×6×6 k-mesh, 10×10×10 k-mesh for the density of states, spin-polarised): 60 s on 16 vCPUs (AMD EPYC)."]}}